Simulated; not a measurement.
{"formula": "VW2B4", "space_group": "Immm", "property": "relaxed structure and formation energy", "method": {"name": "r²SCAN", "program": "our DFT code", "known_error": "On magnetic metals in our tests, it missed measured formation enthalpies by 0.08 eV per atom and volumes by 2% on average. Its competing phases and elements may have used any of our builds. Put on one zero, their energies agreed within 0.13 meV per atom in nine of ten, but about one magnetic run in fifty ended in another state."}, "notes": ["A learned potential took the relaxation's first steps, and DFT finished it. No distortion of lower symmetry was looked for, except any that an order of spins or orbitals brings, so the crystal may be unstable against one.", "The values with spin–orbit coupling rest on a further run, with no atom moved and the spins started along c. All the others leave it out. In our tests on six compounds, our DFT code and VASP differed by 0.01 eV per atom on average in the coupling's effect on the formation energy.", "The hull is built from a list of measured and predicted phases of these elements, in the same method. Most of those were relaxed by a learned potential and then loosely by DFT, which in a few left the potential's cell as it was.", "In our tests the cohesive energies of 22 transition metals missed by 0.4 eV per atom on average, and a compound carries its elements' errors in proportion.", "The states at the Fermi level are averaged over about 0.1 eV.", "A label such as B1 counts that element's sites, in the structure's order.", "The formation energy is relative to bcc V, bcc W and α-rhombohedral B.", "Our list of phases has no other structure of this formula, so none was compared."], "caution": "Some of these results are doubtful; see the notes after them.", "structure": {"cell": {"a": 3.049, "b": 3.118, "c": 13.687}, "sites": [["V", "2a", 0, 0, 0], ["W", "4j", 0.5, 0, 0.1851], ["B", "4i", 0, 0, 0.4373], ["B", "4j", 0.5, 0, 0.369]], "relaxed_in": "r²SCAN", "before_relaxation": {"source": "a calculated one, made by putting other elements into a structure from the Materials Project or the Crystallography Open Database and relaxing it with the learned potential PET-OMat", "space_group": "Immm", "cell": {"a": 3.041, "b": 3.16, "c": 13.759}, "sites": [["V", "2a", 0, 0, 0], ["W", "4j", 0.5, 0, 0.1842], ["B", "4i", 0, 0, 0.4377], ["B", "4j", 0.5, 0, 0.3691]]}}, "values": {"formation_energy_eV_per_atom": -0.525, "energy_above_hull_meV_per_atom": 32, "cohesive_energy_eV_per_atom": 7.01, "band_gap_eV": 0.0, "states_at_fermi_level_per_eV_per_atom": 0.31, "unenhanced_sommerfeld_coefficient_mJ_per_K2_per_mol_of_atoms": 0.72, "density_g_per_cm3": 11.79, "volume_Å3_per_atom": 9.29, "magnetic_order": "antiferromagnetic", "kind_of_order_is_decided_in_this_method": true, "net_moment_μB_per_formula_unit": 0.0, "formation_energy_with_spin_orbit_eV_per_atom": -0.512, "band_gap_with_spin_orbit_eV": 0.0, "states_at_fermi_level_with_spin_orbit_per_eV_per_atom": 0.31, "dimensions_of_bonding": 3, "is_polar": false, "nearest_neighbours_Å": {"B–B": 1.72, "W–B": 2.29, "V–B": 2.34}, "neighbours": {"V": "12 B (8 at 2.34 and 4 at 2.38 Å), 4 W at 2.96 Å and 4 V (2 at 3.05 and 2 at 3.12 Å)", "W": "7 B (2 at 2.29, 4 at 2.30 and 1 at 2.52 Å), 8 W (4 at 2.81, 2 at 3.05 and 2 at 3.12 Å) and 2 V at 2.96 Å", "B1": "3 B (1 at 1.72 and 2 at 1.79 Å), 2 W at 2.29 Å and 4 V at 2.34 Å", "B2": "2 B at 1.79 Å (117° apart), 5 W (4 at 2.30 and 1 at 2.52 Å) and 2 V at 2.38 Å"}, "lowest_mixture_of_other_formulas": [{"formula": "VWB2", "space_group": "Amm2", "share_of_atoms": 0.571, "formation_energy_eV_per_atom": -0.699, "structure_is_by_analogy": true}, {"formula": "WB2", "space_group": "P6_3/mmc", "share_of_atoms": 0.429, "formation_energy_eV_per_atom": -0.367, "structure_is_from": "our own calculations"}], "energy_above_that_mixture_meV_per_atom": 32}, "notes_on_the_results": {"notes": ["Only some starts reach its moments, and DFT often gives such a metal moments that the real one lacks, so this one's may not be real."]}, "run_times": {"relaxation_and_ground_state": ["Our DFT code, r²SCAN single point, 13 runs: from 4 s (7 atoms, 512 k-points, light settings) to 77 s (14 atoms, 800 k-points, spin-polarised) on 4 vCPUs, summing to 3.5 min.", "Our DFT code, r²SCAN relaxation, 4 runs: from 8 s (7 atoms, 576 k-points, 7 steps) to 28 s (14 atoms, 288 k-points, spin-polarised, 5 steps) on 4 vCPUs, summing to 65 s.", "Our DFT code, r²SCAN relaxation (14 atoms, 800 k-points, spin-polarised, 5 steps): 42 s on 16 vCPUs (AMD EPYC).", "Our DFT code, r²SCAN single point with band energies (14 atoms, 800 k-points, bands at 498 k-points, spin-polarised): 22 s on 16 vCPUs (AMD EPYC 9R45).", "Our DFT code, r²SCAN single point with density of states (14 atoms, 135 k-points, 1,080-point k-mesh for the density of states, spin-polarised): 27 s on 4 vCPUs (Intel Xeon 6975P-C).", "Our DFT code, r²SCAN+SOC single point with density of states (14 atoms, 135 k-points, 1,080-point k-mesh for the density of states): 47 s on 16 vCPUs (AMD EPYC).", "Together these used 50 vCPU-minutes."]}}